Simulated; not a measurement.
{"material": "amorphous Si₆₁Ti₂₅Al₈Zr₆ oxide", "family": "silicate glasses and oxynitrides", "design": {"base": "Si", "second": "Ti", "second_percent": 25, "third": "Zr", "third_percent": 6, "fourth": "Al", "fourth_percent": 8, "nitrogen": 0}, "nominal_atomic_percent": {"Al": 2.7, "O": 66.22, "Si": 20.61, "Ti": 8.45, "Zr": 2.03}, "method": "One cell of this glass, which learned potentials quenched from the melt and DFT then relaxed. One cell's values scatter about the glass's. Springs kept the hot anions from pairing. So fast a quench leaves more disorder than a real glass has, and the composition may really crystallise or unmix. VASP then calculated the cells in r²SCAN+rVV10 at one k-point, without spin. A cell counts as relaxed if no force is over 0.15 eV/Å. A learned potential proposes how the ions follow a strain or a field, and directions in which it slides are pinned. That can leave one cell's modulus a fifth too high. The moduli are Voigt's averages, an upper bound. Neighbours are counted within 1.32 times the cation's usual distance to its three nearest anions, and their means are over the cations. The mean bond length averages each kind of bond's median. The formation energy is from the elements' crystals and molecules, whose runs had their own cutoff and k-meshes, with no correction. The electrons' responses are plain r²SCAN's. The spectrum is of independent electrons on a finer mesh, with the empty bands raised by HSE06's shift. Tauc's line is fitted where α is 30,000 to 200,000 per cm, and no gap is given where it ends well below the cells' lowest transitions. The index is at 633 nm, from ε∞ in a finite field, with that spectrum's dispersion.", "check_against_measurements": {"summary": "Against measurements on dense films and bulk glasses of oxides and oxynitrides, this method's mean error, and its root-mean-square error in a change, were: density 1% low and 5% (45 cases); Young's modulus 18% low and 21% (29 cases); index 1% high and 3% (34 cases); dielectric constant κ 3% low and 37% (76 cases); Tauc gap 13% low and 23% (31 cases, and 1 with no value). Over amorphous materials of all sorts, they were 1% high and 2% for 50 bond lengths, and 1% high and 13% for 53 coordination numbers. No formation energy or thermal conductivity was compared.", "properties": {"density": {"bar": "met", "least_change_taken_as_resolved": "12%"}, "Young's modulus": {"bar": "missed, with an error in a change of 21% (23% among films), against a bar of 11% and 64% for predicting no change", "least_change_taken_as_resolved": "26%"}, "refractive index": {"bar": "missed, with an error in a change of 4.1% among films, against a bar of 3.5% and 19% for predicting no change", "least_change_taken_as_resolved": "7%"}, "dielectric constant κ": {"bar": "missed, with an error in a change of 37% (45% among films), against a bar of 15% and 90% for predicting no change", "least_change_taken_as_resolved": "45%"}, "Tauc gap": {"bar": "missed, with an error in a change of 23%, against a bar of 9% and 39% for predicting no change", "least_change_taken_as_resolved": "26%"}, "mean bond length": {"bar": "missed, with an error in a change of 2.7% among films, against a bar of 2% and 22% for predicting no change", "least_change_taken_as_resolved": "4%"}, "mean coordination number": {"bar": "missed, with an error in a change of 13% (15% among films), against a bar of 10% and 69% for predicting no change", "least_change_taken_as_resolved": "17%"}}}, "atoms_in_the_cell": {"Al": 4, "O": 66, "Si": 20, "Ti": 8, "Zr": 2}, "density_g_per_cm3": 2.916, "youngs_modulus_gpa": 89.114, "mean_coordination": 4.265, "mean_bond_length_angstrom": 1.726, "formation_energy_ev_per_atom": -3.089, "static_dielectric_constant": 6.869, "refractive_index": 1.718, "tauc_gap_ev": 4.774, "bulk_modulus_gpa": 62.475, "shear_modulus_gpa": 35.299, "electronic_dielectric_constant": 2.879, "hse06_gap_between_levels_at_gamma_ev": 4.593, "failures": [], "structure_from_the_learned_potential": {"cubic_cell_side_angstrom": 10.998, "positions_angstrom": {"Al": [[2.585, 6.591, 9.161], [7.338, 1.983, 5.637], [0.916, 5.92, 2.755], [5.513, 6.82, 7.862]], "O": [[2.591, 9.651, 10.416], [6.057, 3.096, 5.355], [4.48, 4.973, 1.646], [5.187, 9.014, 0.632], [7.883, 2.707, 2.804], [4.861, 2.379, 8.349], [8.997, 2.001, 10.944], [0.009, 9.011, 6.471], [9.142, 6.483, 10.577], [0.673, 6.653, 9.882], [10.125, 3.581, 1.977], [3.981, 3.565, 10.512], [7.876, 4.454, 0.833], [6.989, 1.339, 7.244], [7.344, 6.544, 8.182], [6.627, 1.285, 9.912], [10.22, 2.327, 8.492], [5.136, 7.292, 2.67], [7.246, 3.56, 8.864], [0.798, 10.47, 4.114], [10.627, 4.293, 10.339], [8.614, 10.582, 10.124], [10.795, 6.262, 1.365], [10.87, 5.788, 4.17], [2.386, 7.866, 5.168], [9.696, 10.837, 7.711], [10.454, 8.933, 9.327], [8.44, 5.209, 3.283], [3.102, 3.602, 6.109], [0.773, 8.119, 3.03], [2.853, 0.852, 4.271], [3.19, 1.165, 10.072], [5.618, 5.602, 10.307], [10.015, 6.72, 7.87], [5.169, 5.326, 7.113], [4.519, 5.306, 4.271], [4.203, 7.526, 8.987], [9.157, 7.635, 3.401], [3.106, 10.01, 6.878], [5.136, 10.114, 8.821], [0.92, 2.181, 0.668], [0.724, 1.318, 5.943], [5.463, 8.205, 6.785], [2.684, 6.646, 2.897], [2.489, 0.265, 1.672], [8.633, 6.33, 5.706], [9.717, 9.053, 1.345], [5.503, 10.52, 5.357], [0.177, 0.369, 9.992], [2.248, 2.941, 8.516], [3.018, 6.024, 10.748], [7.231, 0.756, 4.057], [7.282, 7.606, 1.207], [9.007, 2.503, 5.71], [3.271, 9.337, 3.202], [0.537, 3.96, 6.729], [4.899, 0.325, 2.873], [1.609, 7.876, 8.134], [9.147, 10.118, 5.058], [6.566, 9.38, 3.039], [1.546, 4.355, 2.253], [9.538, 0.443, 2.716], [0.745, 2.093, 3.388], [2.423, 5.441, 7.917], [8.439, 8.631, 7.067], [7.34, 0.574, 1.336]], "Si": [[4.246, 5.056, 0.052], [8.596, 4.008, 2.206], [9.327, 6.196, 4.23], [9.529, 9.716, 6.536], [8.56, 7.025, 7.172], [6.473, 2.148, 8.536], [0.07, 7.618, 8.685], [2.273, 8.142, 3.57], [10.614, 5.801, 10.815], [9.987, 10.477, 9.289], [7.859, 0.837, 10.821], [8.115, 1.13, 2.66], [0.659, 3.036, 2.085], [2.068, 4.03, 7.274], [3.336, 10.963, 3.005], [6.022, 8.362, 1.87], [3.589, 2.55, 9.333], [1.24, 0.998, 4.457], [4.253, 5.973, 2.874], [5.998, 10.659, 3.851]], "Ti": [[10.577, 2.441, 10.227], [4.773, 4.261, 5.745], [1.93, 0.32, 10.96], [4.29, 9.122, 10.041], [4.959, 9.854, 6.969], [10.498, 2.469, 6.684], [1.815, 8.853, 6.526], [9.077, 7.487, 1.438]], "Zr": [[7.484, 5.132, 10.024], [10.167, 9.615, 3.359]]}}, "structure_relaxed_by_dft": {"cubic_cell_side_angstrom": 10.927, "positions_angstrom": {"Al": [[2.476, 6.648, 9.046], [7.307, 1.992, 5.588], [0.973, 5.636, 2.689], [5.359, 6.682, 7.754]], "O": [[2.581, 9.531, 10.344], [5.962, 2.998, 5.216], [4.351, 4.903, 1.637], [5.236, 8.981, 0.597], [7.868, 2.712, 2.812], [4.809, 2.376, 8.275], [8.972, 2.028, 10.925], [10.687, 8.663, 6.723], [9.154, 6.454, 10.539], [0.671, 6.711, 9.606], [10.153, 3.555, 2.075], [3.883, 3.535, 10.435], [7.903, 4.427, 0.822], [7.008, 1.416, 7.216], [7.165, 6.474, 8.118], [6.568, 1.34, 9.884], [10.072, 2.359, 8.461], [5.08, 7.231, 2.589], [7.19, 3.606, 8.838], [0.831, 10.25, 4.73], [10.732, 4.292, 10.299], [8.545, 10.551, 10.061], [10.92, 6.241, 1.3], [10.886, 5.827, 4.107], [2.187, 7.816, 5.059], [9.593, 10.775, 7.648], [10.383, 8.886, 9.286], [8.458, 5.232, 3.233], [2.986, 3.557, 6.005], [0.87, 8.496, 2.791], [2.885, 0.778, 4.3], [3.138, 1.128, 9.975], [5.539, 5.575, 10.296], [9.793, 6.636, 7.89], [5.125, 5.136, 7.058], [4.439, 5.321, 4.259], [4.168, 7.461, 8.93], [9.198, 7.646, 3.377], [3.042, 9.98, 6.715], [5.117, 9.999, 8.68], [0.902, 2.048, 0.731], [0.839, 1.465, 6.093], [5.241, 7.994, 6.598], [2.59, 6.606, 2.827], [2.503, 0.207, 1.695], [8.565, 6.332, 5.64], [9.614, 9.054, 1.325], [5.555, 10.411, 5.353], [0.194, 0.402, 9.891], [2.175, 2.939, 8.437], [2.906, 6.001, 10.642], [7.262, 0.732, 4.062], [7.283, 7.474, 1.21], [8.973, 2.54, 5.61], [3.391, 9.258, 3.251], [0.459, 4.079, 6.72], [4.95, 0.353, 2.877], [1.639, 7.934, 7.89], [9.1, 9.969, 5.046], [6.577, 9.282, 3.018], [1.667, 4.081, 2.398], [9.548, 0.465, 2.724], [0.719, 1.821, 3.452], [2.474, 5.446, 7.825], [8.15, 8.58, 7.061], [7.327, 0.567, 1.36]], "Si": [[4.134, 5.031, 0.036], [8.605, 3.992, 2.198], [9.326, 6.209, 4.203], [9.317, 9.593, 6.562], [8.39, 6.967, 7.137], [6.427, 2.191, 8.494], [0.033, 7.721, 8.314], [2.258, 8.137, 3.463], [10.68, 5.845, 10.646], [9.918, 10.418, 9.23], [7.814, 0.878, 10.772], [8.108, 1.139, 2.668], [0.689, 2.826, 2.177], [2.021, 4.056, 7.209], [3.398, 10.882, 3.0], [6.029, 8.282, 1.834], [3.522, 2.53, 9.242], [1.312, 0.925, 4.663], [4.182, 5.935, 2.838], [6.033, 10.564, 3.844]], "Ti": [[10.545, 2.457, 10.178], [4.683, 4.161, 5.653], [1.922, 0.252, 10.893], [4.295, 9.043, 9.951], [4.861, 9.669, 6.865], [10.405, 2.554, 6.68], [1.644, 9.016, 6.243], [9.089, 7.443, 1.396]], "Zr": [[7.42, 5.178, 9.987], [10.144, 9.576, 3.345]]}}, "run_times": ["melt and quench on the learned potential PET-MAD-S 1.6 (with VASP's single points, to correct its pressure), 6 runs (98 to 101 atoms): 4,873 to 5,704 s each on 4 vCPUs (AMD EPYC).", "r²SCAN+rVV10 relaxation in VASP, 6 runs (98 to 101 atoms): 684 to 1,617 s each on 16 vCPUs (AMD EPYC, Intel Xeon).", "r²SCAN response to a field in VASP, 4 runs (98 to 101 atoms): 1,531 to 1,934 s each on 16 vCPUs (AMD EPYC).", "r²SCAN+rVV10 force constants in VASP, 4 runs (98 to 101 atoms): 716 to 1,025 s each on 16 vCPUs (AMD EPYC).", "r²SCAN+rVV10 elastic constants in VASP, 6 runs (98 to 101 atoms): 747 to 1,355 s each on 16 vCPUs (AMD EPYC, Intel Xeon).", "HSE06 levels in VASP, 4 runs (98 to 101 atoms): 141 to 189 s each on 16 vCPUs (AMD EPYC, Intel Xeon).", "r²SCAN optical spectrum in VASP, 4 runs (98 to 101 atoms): 433 to 767 s each on 16 vCPUs (AMD EPYC, Intel Xeon).", "r²SCAN response to a field in VASP (again, by damped steps, as the Born charges had missed their sum rule) (101 atoms): 2,149 s on 16 vCPUs (AMD EPYC)."]}